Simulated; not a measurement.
{"series": "One S atom in each repeat of the asymmetric 52.2° boundary (3 -4 0)/(2 -11 10) (Σ75) of Cu (fcc)", "what_changes": "its site, of which the three lowest are chosen and the rest sampled", "about": "These values are gathered from the members' own records, and the series may have further members that aren't given here. A pair of members is compared in the methods that have both. The methods disagree on it if two put it in opposite orders, each by more than any stated margin, and it's otherwise too close to tell if one is within that margin. Signs are counted likewise. A percentage is null where the mean size is within the margin. Agreement between methods doesn't show that they're right.", "quantities": [{"quantity": "the added specific resistance at 300 K, in fΩ m²", "methods_and_checks": ["Plane-wave DFT, of one flat boundary in a small repeat, which r²SCAN relaxed from learned potentials' proposals. Clean, it has about 0.2 fΩ m² in r²SCAN. A resistance is from the Landauer transmission, and leaves out the perfect crystals' ballistic one. We found no usable measurement of what a known amount of an impurity adds to a boundary's resistance. On elemental metals' clean boundaries this method missed its lab check, as in earlier studies, since real polycrystals resisted up to several times as much. These energies haven't been compared with measurements."], "members": [{"member": "number 1 of a learned potential's 62 sites", "note": "The host has changed its form, which the added resistance includes. With the guests taken out again, r²SCAN relaxes it to 0.27 eV a repeat above the clean form, where it has 0.197 fΩ m² against the clean form's 0.196. ", "r²SCAN": 0.111, "PBEsol": 0.106, "LAK": 0.114}, {"member": "number 2 of a learned potential's 62 sites", "r²SCAN": 0.107, "PBEsol": 0.101, "LAK": 0.111}, {"member": "number 3 of a learned potential's 62 sites", "r²SCAN": 0.1, "PBEsol": 0.097, "LAK": 0.102}, {"member": "number 9 of a learned potential's 62 sites", "note": "The host has changed its form, which the added resistance includes. With the guests taken out again, r²SCAN relaxes it to 0.19 eV a repeat above the clean form, where it has 0.193 fΩ m² against the clean form's 0.196. ", "r²SCAN": 0.147, "PBEsol": 0.139, "LAK": 0.154}, {"member": "number 21 of a learned potential's 62 sites", "note": "The host has changed its form, which the added resistance includes. With the guests taken out again, r²SCAN relaxes it to 1.17 eV a repeat above the clean form, where it has 0.225 fΩ m² against the clean form's 0.196. ", "r²SCAN": 0.112, "PBEsol": 0.107, "LAK": 0.115}, {"member": "number 33 of a learned potential's 62 sites", "note": "The host has changed its form, which the added resistance includes. With the guests taken out again, r²SCAN relaxes it to 1.33 eV a repeat above the clean form, where it has 0.238 fΩ m² against the clean form's 0.196. ", "r²SCAN": 0.109, "PBEsol": 0.103, "LAK": 0.112}, {"member": "number 45 of a learned potential's 62 sites", "note": "The host has changed its form, which the added resistance includes. With the guests taken out again, r²SCAN relaxes it to 0.82 eV a repeat above the clean form, where it has 0.206 fΩ m² against the clean form's 0.196. ", "r²SCAN": 0.11, "PBEsol": 0.106, "LAK": 0.112}, {"member": "number 57 of a learned potential's 62 sites", "note": "The guest moved by 2.4 Å from the potential's site, and may now be at another of this series. Atoms in the middle between the two boundaries lie up to 0.2 Å from the crystal's sites, so the junction is strained where it meets the perfect crystals, and a longer cell may give other values. In r²SCAN, PBEsol and LAK: a crystal's potential in the slab strays from its bulk's by over 0.15 eV somewhere, so the slab may be too short.", "r²SCAN": 0.1, "PBEsol": 0.096, "LAK": 0.102}], "agreement": {"margin": 0.003, "all methods": {"on_each_member's_sign": {"agree": 8, "disagree": 0}, "on_each_pair's_order": {"agree": 18, "disagree": 0, "too_close_to_tell": 10}}, "PBEsol against r²SCAN": {"on_each_member's_sign": {"agree": 8, "disagree": 0}, "on_each_pair's_order": {"agree": 19, "disagree": 0, "too_close_to_tell": 9}, "mean_difference": -0.00512, "mean_absolute_difference_as_percent_of_the_mean_size": 4.6, "mean_absolute_difference_in_changes_between_members_as_percent_of_their_mean_size": 12.7}, "LAK against r²SCAN": {"on_each_member's_sign": {"agree": 8, "disagree": 0}, "on_each_pair's_order": {"agree": 18, "disagree": 0, "too_close_to_tell": 10}, "mean_difference": 0.00325, "mean_absolute_difference_as_percent_of_the_mean_size": 2.9, "mean_absolute_difference_in_changes_between_members_as_percent_of_their_mean_size": 11.9}}}, {"quantity": "the segregation energy from the bulk, in eV for each guest, which favours the boundary if negative", "methods_and_checks": ["Plane-wave DFT, of one flat boundary in a small repeat, which r²SCAN relaxed from learned potentials' proposals. Clean, it has about 0.2 fΩ m² in r²SCAN. A resistance is from the Landauer transmission, and leaves out the perfect crystals' ballistic one. We found no usable measurement of what a known amount of an impurity adds to a boundary's resistance. On elemental metals' clean boundaries this method missed its lab check, as in earlier studies, since real polycrystals resisted up to several times as much. These energies haven't been compared with measurements."], "members": [{"member": "number 1 of a learned potential's 62 sites", "note": "The host has changed its form, which the added resistance includes. With the guests taken out again, r²SCAN relaxes it to 0.27 eV a repeat above the clean form, where it has 0.197 fΩ m² against the clean form's 0.196. ", "r²SCAN": -1.09, "PBEsol": -1.04, "RPBE": -0.93}, {"member": "number 2 of a learned potential's 62 sites", "r²SCAN": -1.11, "PBEsol": -1.02, "RPBE": -0.93}, {"member": "number 3 of a learned potential's 62 sites", "r²SCAN": -1.06, "PBEsol": -0.98, "RPBE": -0.9}, {"member": "number 9 of a learned potential's 62 sites", "note": "The host has changed its form, which the added resistance includes. With the guests taken out again, r²SCAN relaxes it to 0.19 eV a repeat above the clean form, where it has 0.193 fΩ m² against the clean form's 0.196. ", "r²SCAN": -0.82, "PBEsol": -0.73, "RPBE": -0.67}, {"member": "number 21 of a learned potential's 62 sites", "note": "The host has changed its form, which the added resistance includes. With the guests taken out again, r²SCAN relaxes it to 1.17 eV a repeat above the clean form, where it has 0.225 fΩ m² against the clean form's 0.196. ", "r²SCAN": -0.55, "PBEsol": -0.48, "RPBE": -0.44}, {"member": "number 33 of a learned potential's 62 sites", "note": "The host has changed its form, which the added resistance includes. With the guests taken out again, r²SCAN relaxes it to 1.33 eV a repeat above the clean form, where it has 0.238 fΩ m² against the clean form's 0.196. ", "r²SCAN": -0.56, "PBEsol": -0.42, "RPBE": -0.45}, {"member": "number 45 of a learned potential's 62 sites", "note": "The host has changed its form, which the added resistance includes. With the guests taken out again, r²SCAN relaxes it to 0.82 eV a repeat above the clean form, where it has 0.206 fΩ m² against the clean form's 0.196. ", "r²SCAN": -0.26, "PBEsol": -0.22, "RPBE": -0.21}, {"member": "number 57 of a learned potential's 62 sites", "note": "The guest moved by 2.4 Å from the potential's site, and may now be at another of this series. Atoms in the middle between the two boundaries lie up to 0.2 Å from the crystal's sites, so the junction is strained where it meets the perfect crystals, and a longer cell may give other values. In r²SCAN, PBEsol and LAK: a crystal's potential in the slab strays from its bulk's by over 0.15 eV somewhere, so the slab may be too short.", "r²SCAN": -0.94, "PBEsol": -0.81, "RPBE": -0.76}], "agreement": {"margin": 0.1, "all methods": {"on_each_member's_sign": {"agree": 8, "disagree": 0}, "on_each_pair's_order": {"agree": 23, "disagree": 0, "too_close_to_tell": 5}}, "PBEsol against r²SCAN": {"on_each_member's_sign": {"agree": 8, "disagree": 0}, "on_each_pair's_order": {"agree": 23, "disagree": 0, "too_close_to_tell": 5}, "mean_difference": 0.0863, "mean_absolute_difference_as_percent_of_the_mean_size": 10.8, "mean_absolute_difference_in_changes_between_members_as_percent_of_their_mean_size": 11.4}, "RPBE against r²SCAN": {"on_each_member's_sign": {"agree": 8, "disagree": 0}, "on_each_pair's_order": {"agree": 23, "disagree": 0, "too_close_to_tell": 5}, "mean_difference": 0.138, "mean_absolute_difference_as_percent_of_the_mean_size": 17.2, "mean_absolute_difference_in_changes_between_members_as_percent_of_their_mean_size": 13.8}}}]}